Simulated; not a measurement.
{"formula": "CaYZnIn", "space_group": "F-43m", "property": "Bader charges", "method": {"name": "r²SCAN, with Bader's analysis of the density", "program": "our DFT code", "known_error": "In our tests on over 100 crystals, our DFT code's and VASP's mean charges of an element differed by 0.01 e in the median, and by about 0.3 e at most, in perchlorates, where our DFT code's match a calculation with all the electrons."}, "notes": ["A Bader charge is not an oxidation state: in a salt it's usually smaller, and in an alloy it also counts how the atoms share the space.", "Our own script averages the atoms' charges, and gives any maximum of the density on a bond between two like atoms of a non-metal or metalloid to those atoms.", "Electrons between the atoms, as in an electride, count as an atom's unless the density has a maximum there."], "values": {"mean_charges_e": {"Ca": 1.31, "Y": 1.46, "Zn": -1.07, "In": -1.7}, "mean_basin_volumes_Å3": {"Ca": 14.6, "Y": 19.2, "Zn": 29.3, "In": 38.8}}, "structure": {"cell": {"a": 7.412}, "sites": [["Ca", "4a", 0, 0, 0], ["Y", "4b", 0.5, 0.5, 0.5], ["Zn", "4c", 0.25, 0.25, 0.25], ["In", "4d", 0.75, 0.75, 0.75]], "relaxed_in": "r²SCAN", "starting_structure": "a calculated one from the Alexandria database"}, "ground_state": {"method": "r²SCAN", "program": "our DFT code", "energy_above_hull_meV_per_atom": 50, "magnetic_order": "none"}, "run_times": {"this_property": ["Our DFT code, r²SCAN single point with Bader charges (4 atoms, 13×13×13 k-mesh): 17 s on 4 vCPUs (Intel Xeon)."]}}